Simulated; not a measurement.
{"formula": "Li2SrUCl8", "space_group": "Cmmm", "property": "effective masses", "method": {"name": "r²SCAN+U without spin–orbit coupling or phonons, as the bare bands' conductivity masses, averaged over each edge's carriers at 300 K", "program": "The DFT code and BoltzTraP2 26.3.1"}, "notes": ["A carrier's mass is the harmonic mean over directions.", "The distance to the next band is the least at one k-point, among the states within 0.1 eV of the edge.", "The masses are averaged over magnetic domains.", "A density-of-states mass is that of one band with both spins which would hold as many carriers.", "The moments are held in their order, which a real crystal may have lost at 300 K. Another order, even of nearly the same energy, can halve or double a heavy mass.", "Values are capped at 50 mₑ. A heavier mass is only rough, and the interpolation's noise can make it far too light.", "These masses can depend strongly on the U, and with the same U two codes differed by a quarter in one of our tests. Real carriers in such a crystal may hop as small polarons, which are left out.", "In reality an actinide's 5f bands are much changed by spin–orbit coupling and by correlation, which are left out, so the figures for any edge that is made of them are only a rough guide.", "Coordinates of k are in the reciprocal axes of the conventional cell.", "The remaining notes are on the crystal's structure and ground state.", "The ground state's moments on uranium are the spins alone, without the orbital moments that spin–orbit coupling brings. The real moments on uranium, and their order, may be quite different, or they may vanish.", "In our tests on UO₂, CeO₂ and CeF₃, the gap in r²SCAN+U was about 1 to 3 eV too narrow (against the measured gaps in Chen and Kaltsoyannis, J. Phys. Chem. C 126, 11426, 2022; Lukens et al., Chemical Science, 2023; and Itoh et al., Journal of Luminescence, 2009).", "With spin–orbit coupling a gap in r²SCAN+U is usually too narrow, so it needn't be nearer the real one than the gap without.", "r²SCAN+U can choose the wrong magnetic order, or give one to a crystal that really has none."], "caution": "Some of these results are doubtful; see the notes after them.", "values": {"electron_mass_mₑ": 8.5, "electron_masses_by_direction_mₑ": {"along b": 2.9, "along a": "over 50", "along c": "over 50"}, "electron_density_of_states_mass_mₑ": 9.5, "effective_density_of_conduction_states_at_300_K_per_cm3": 7.3e+20, "conduction_bottom_at": "near k = (0, 0.54, 0.1)", "distance_to_the_next_conduction_band_of_its_spin_eV": 0.05, "distance_to_the_conduction_bottom_of_the_other_spin_eV": 0.87, "hole_mass_mₑ": "over 50", "hole_masses_by_direction_mₑ": {"along c": "over 50", "along a": "over 50", "along b": "over 50"}, "hole_density_of_states_mass_mₑ": 20, "effective_density_of_valence_states_at_300_K_per_cm3": 2.2e+21, "valence_top_at": "zone-boundary point k = (0.5, 0.5, 0)", "distance_to_the_next_valence_band_of_its_spin_eV": 0.08, "distance_to_the_valence_top_of_the_other_spin_eV": 0.92}, "structure": {"cell": {"a": 8.372, "b": 9.06, "c": 8.757}, "sites": [["Li", "4k", 0, 0, 0.1881], ["Sr", "2b", 0.5, 0, 0], ["U", "2c", 0.5, 0, 0.5], ["Cl", "4i", 0, 0.1879, 0], ["Cl", "4j", 0, 0.2178, 0.5], ["Cl", "8o", 0.2877, 0, 0.2688]], "relaxed_in": "r²SCAN+U (U = 1 eV on uranium)", "starting_structure": "a calculated one from the Alexandria database"}, "ground_state": {"method": "r²SCAN+U", "program": "dft", "energy_above_hull_meV_per_atom": 52, "magnetic_order": "ferromagnetic", "kind_of_order_is_decided_in_this_method": false}, "notes_on_the_results": {"notes": ["Electrons, whose edge lies at a point near k = (0, 0.54, 0.1): 2.88 mₑ along b, 190 along a and 460 along c, with a harmonic mean of 8.46. Their density-of-states mass, that of one band with both spins which would hold as many carriers as all their valleys do, is 9.47 mₑ. At the edge's own wavevector, the next band of its spin lies 0.18 eV higher. Among the states within 0.1 eV of the edge, that vertical distance falls to about 0.05 eV. The other spin's edge lies about 0.87 eV higher.", "The valence band comes within 0.02 eV of its top at a point near k = (0, 0.54, 0.1) too.", "Holes, whose edge lies at the zone-boundary point k = (0.5, 0.5, 0): 180 mₑ along c, 670 along a and 850 along b, with a harmonic mean of 370. Their band comes within 0.02 eV of that edge at a point near k = (0, 0.54, 0.1), where the gap counts as direct. Their density-of-states mass, that of one band with both spins which would hold as many carriers as all their valleys do, is 19.9 mₑ. At the edge's own wavevector, the next band of its spin lies 0.13 eV lower. Among the states within 0.1 eV of the edge, that vertical distance falls to about 0.08 eV. The other spin's edge lies about 0.92 eV lower.", "The gap of these bands, 1.93 eV, is well under HSE06's, 3.29, so their edges may be other states than the real ones, or have other shapes.", "The remaining notes are on the crystal's structure and ground state.", "The magnetic order is undecided, since the lowest states are too close to rank with confidence.", "An order of the f orbitals strains the crystal by up to 0.4% and shifts atoms by up to 0.01 Å, which is averaged out in the structure that is given."], "on_the_method": {"known_error": "We have no test on magnets or on bands as narrow as its electrons' and holes', whose masses depend strongly on the functional and the U, and whose real carriers often hop as small polarons."}}, "run_times": {"this_property": ["r²SCAN+U single point with band energies, 5 runs (12 atoms, 108 k-points, spin-polarised): from 45 s (bands at 48 k-points) to 1.7 min (bands at 320 k-points) on 16 vCPUs (Intel Xeon), summing to 6.1 min.", "BoltzTraP2, band interpolation and Boltzmann transport (12 atoms, 5 bands, 289 irreducible k-points): 3 s on 4 vCPUs (AMD EPYC).", "Together these used 98 vCPU-minutes."]}}